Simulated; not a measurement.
{"property": "binding energies and charge levels of a defect pair", "host": "wurtzite GaN", "formula": "GaN", "space_group": "P6_3mc", "defect": "Cd on a site of Ga next to Cd on a site of Ga", "symbol": "Cd_Ga–Cd_Ga", "method": "The defects' values and the gaps are calculated by DFT, and not measured. The main ones are the hybrid HSE06's, with r²SCAN's beside them where those were obtained. The program is the DFT code (and for some runs version 0.2.0), a plane-wave PAW code, at 420 eV, with one mean-value k-point in each supercell. In every functional the cell is held at r²SCAN's lattice, and the host's sites and the distances between them are r²SCAN's. At each charge r²SCAN relaxed many starts in the small cell (sites, bonds made or broken, spins and random moves), and the best of those in the main cell. HSE06 then relaxed the best few at the charges that might be stable, with further starts where a carrier might settle on one atom. Charged cells have Kumagai and Oba's correction (Phys. Rev. B 89, 195205), by our own code, with the static permittivity. Band edges are the perfect crystal's in the same functional, a hybrid's from a coarse mesh plus r²SCAN's change to a fine one, and they aren't shifted to the measured gap. As a check of the size, r²SCAN's lowest structures were relaxed again in the large cell. There is no spin–orbit coupling, dispersion term or vibrational energy. Each run's spin is collinear and fixed. Open shells with no net spin were tried only on dangling bonds in a covalent crystal, or where some moments had turned over by themselves. Holes on separate anions were mostly tried only with parallel spins, so their net spin is undecided.", "known_error": "Against 60 measured levels of pairs, most of them in Si and none a deep one in an oxide, this method's HSE06 missed by 0.09 eV on average and by at most 0.42, so close levels or spins may be in the wrong order, and 14 of the 60 came out metastable or at or beyond a band's edge. Against 18 measured binding energies HSE06 missed by 0.21 eV on average and by at most 0.74, nearly always binding too strongly. Other functionals' values weren't checked against measurements. Levels in wide-gap oxides and nitrides are probably less sure, since they move with the share of exact exchange. The large cell moved about 95% of r²SCAN's levels and bindings by 0.09 eV or less, though it tends to move a layered host's further. Searching 61 defects again, with three times the random moves, found a lower state in HSE06 for 5 of them, by 0.2 to 0.5 eV, and at 7 of 183 stable charges.", "definitions": "The two parts are nearest neighbours of their kinds of site, and an interstitial lies beside its partner or on an atom beside it. A binding energy is the separate parts' energy less the pair's, so it's positive where they attract. At a fixed charge the parts share it in the cheapest way that their counted states allow, which may leave a hole (h⁺) or an electron (e⁻) to the crystal. At a given Fermi level each has its own stable charge, and electrons come and go at that level. A neutral defect is the lowest of its neutral state and its charged ones with their carriers given to the crystal, at the band's edge or self-trapped. Each charge has the lowest sites, shape and spin that were found for it, so a level may join states on unlike sites. Levels are thermodynamic. Stable charges, structures and unlabelled values are HSE06's. A level at or just beyond an edge is of a localised state, and may lie inside the real gap, above all where HSE06's is too narrow. Another functional's values are for the same charges, from its own valence band, and may lie outside its own gap. They're left out where no such state was obtained in it, or its lowest isn't counted. A state isn't counted if a carrier has over 30% of its weight spread on the far half of the atoms, so shallow, hydrogen-like levels are missing, and such a donor or acceptor shows as charged across the gap. Nor is one in which the host breaks down at an extreme charge, by joining its anions with more holes than the parts bring or by further atoms leaving their sites, though most that have a milder charge's shape do count, as do most pairs with v_O at +2. Such states weren't searched in full. A state's energy is its cell's less the perfect cell's, with its electrons exchanged at the valence band's top and no reservoir for its atoms. Its nearest atoms are in Å from its middle. An atom's moment is the spin in its share of the cell, which can be a neighbour's dangling bond's. A small v is a vacancy.", "notes_with_values_in_HSE06_unless_they_name_another_method": ["Some of these results are doubtful; see the notes after them."], "band_gap_eV": {"HSE06": 3.2, "r2SCAN": 2.35}, "binding_energies": {"at_fixed_charge": [{"reaction": "Cd_Ga(0) + Cd_Ga(+1) → Cd_Ga–Cd_Ga(+1)", "binding_eV": {"HSE06": 0.25, "r2SCAN": 0.2}}, {"reaction": "Cd_Ga(0) + Cd_Ga(0) → Cd_Ga–Cd_Ga(0)", "binding_eV": {"HSE06": 0.21, "r2SCAN": 0.21, "r2SCAN_in_the_large_cell": 0.23}}, {"reaction": "Cd_Ga(-1) + Cd_Ga(0) → Cd_Ga–Cd_Ga(-1)", "binding_eV": {"HSE06": 0.3, "r2SCAN": 0.19, "r2SCAN_in_the_large_cell": 0.21}}, {"reaction": "Cd_Ga(-1) + Cd_Ga(-1) → Cd_Ga–Cd_Ga(-2)", "binding_eV": {"HSE06": -0.56, "r2SCAN": -0.55, "r2SCAN_in_the_large_cell": -0.53}}], "by_fermi_level_in_HSE06": [{"fermi_level": "the valence band's top", "reaction": "Cd_Ga(0) + Cd_Ga(0) → Cd_Ga–Cd_Ga(+1) + e⁻", "binding_eV": {"HSE06": 0.26}}, {"fermi_level": "mid-gap", "reaction": "Cd_Ga(-1) + Cd_Ga(-1) → Cd_Ga–Cd_Ga(-2)", "binding_eV": {"HSE06": -0.56}}, {"fermi_level": "the conduction band's bottom", "reaction": "Cd_Ga(-1) + Cd_Ga(-1) → Cd_Ga–Cd_Ga(-2)", "binding_eV": {"HSE06": -0.56}}], "between_neutral_defects_in_HSE06": {"binding_eV": {"HSE06": 0.21}, "with_their_carriers_in_the_crystal": []}, "further_apart_in_r2SCAN": {"charge": -2, "about": "Some pairings beyond nearest neighbours, on the nearest pair's kinds of site, each relaxed once at its spin, with no search. A negative energy means that it's bound more strongly.", "pairings": [{"sites_apart_Å": 4.5, "energy_above_the_nearest_pair_eV": {"r2SCAN": -0.28}}, {"sites_apart_Å": 4.5, "energy_above_the_nearest_pair_eV": {"r2SCAN": -0.26}}]}}, "stable_charges_in_HSE06": [1, 0, -1, -2], "charge_transition_levels": [{"transition": "(+1/0)", "above_valence_band_eV": {"HSE06": 0.05, "r2SCAN": -0.13}, "below_conduction_band_in_HSE06_eV": 3.15}, {"transition": "(0/-1)", "above_valence_band_eV": {"HSE06": 0.38, "r2SCAN": 0.26, "r2SCAN_in_the_large_cell": 0.25}, "below_conduction_band_in_HSE06_eV": 2.82}, {"transition": "(-1/-2)", "above_valence_band_eV": {"HSE06": 1.33, "r2SCAN": 0.98, "r2SCAN_in_the_large_cell": 0.98}, "below_conduction_band_in_HSE06_eV": 1.87}], "parts_alone": {"Cd_Ga": {"stable_charges_in_HSE06": [0, -1], "charge_transition_levels": [{"transition": "(0/-1)", "above_valence_band_eV": {"HSE06": 0.47, "r2SCAN": 0.24, "r2SCAN_in_the_large_cell": 0.23}, "below_conduction_band_in_HSE06_eV": 2.73}]}}, "states": [{"method": "HSE06", "charge": 2, "stable_for_fermi_levels_eV": null, "net_spin_μB": 0, "structure": "One Cd lies on a 4-fold site of Ga, with 4 N at 2.13 to 2.16 Å. One Cd lies on a 4-fold site of Ga, with 4 N at 2.14 to 2.17 Å. Those two atoms are 3.18 Å apart.", "energy_eV": {"HSE06": -8939.743}, "of_which_Kumagai_Oba_correction_eV": 0.738}, {"method": "HSE06", "charge": 1, "stable_for_fermi_levels_eV": [0.0, 0.05], "net_spin_μB": 3, "structure": "One Cd lies on a 4-fold site of Ga, with 4 N at 2.11 to 2.20 Å. One Cd lies on a 4-fold site of Ga, with 4 N at 2.12 to 2.24 Å. Those two atoms are 3.17 Å apart. Its largest moments, in μB, are 0.56 on N, 0.54 on N, 0.45 on N, 0.40 on N and 0.19 on N.", "energy_eV": {"HSE06": -8940.434}, "of_which_Kumagai_Oba_correction_eV": 0.298, "nearest_atoms": ["Cd 0.76 -0.47 -1.31", "Cd -0.76 0.47 1.31", "N -0.96 0.54 -2.00", "N -0.78 2.46 0.57", "N -0.76 0.38 3.45", "N 1.03 -0.65 0.81", "N 0.86 -2.54 -1.99", "N 2.62 0.49 -2.00", "N -2.56 -0.62 0.58"], "next_state_found": {"method": "HSE06", "higher_by_eV": {"HSE06": 0.06}, "net_spin_μB": 1, "structure": "One Cd lies on a 4-fold site of Ga, with 4 N at 2.12 to 2.25 Å. One Cd lies on a 4-fold site of Ga, with 4 N at 2.11 to 2.23 Å. Those two atoms are 3.18 Å apart. Its largest moments, in μB, are 0.57 on N, -0.54 on N, 0.52 on N and 0.24 on N. With opposed moments it may be a broken-symmetry stand-in, in which case the true spin state and the gaps to other spins may differ."}}, {"method": "HSE06", "charge": 0, "stable_for_fermi_levels_eV": [0.05, 0.38], "net_spin_μB": 2, "structure": "One Cd lies on a 4-fold site of Ga, with 4 N at 2.11 to 2.22 Å. One Cd lies on a 4-fold site of Ga, with 4 N at 2.15 to 2.21 Å. Those two atoms are 3.16 Å apart. Its largest moments, in μB, are 0.59 on N, 0.45 on N, 0.31 on N and 0.12 on N.", "energy_eV": {"HSE06": -8940.383}, "of_which_Kumagai_Oba_correction_eV": 0, "nearest_atoms": ["Cd 0.77 -0.46 -1.30", "Cd -0.77 0.46 1.30", "N -0.93 0.56 -2.00", "N 1.09 -0.62 0.82", "N -0.72 2.49 0.58", "N -2.51 -0.60 0.58", "N -0.70 0.41 3.46", "N 0.90 -2.51 -1.98", "N 2.65 0.51 -2.00"], "next_state_found": {"method": "HSE06", "higher_by_eV": {"HSE06": 0.05}, "net_spin_μB": 2, "structure": "One Cd lies on a 4-fold site of Ga, with 4 N at 2.12 to 2.24 Å. One Cd lies on a 4-fold site of Ga, with 4 N at 2.15 to 2.19 Å. Those two atoms are 3.21 Å apart. Its largest moments, in μB, are 0.60 on N, 0.53 on N, 0.18 on N and 0.13 on N."}}, {"method": "HSE06", "charge": -1, "stable_for_fermi_levels_eV": [0.38, 1.33], "net_spin_μB": 1, "structure": "One Cd lies on a 4-fold site of Ga, with 4 N at 2.15 to 2.19 Å. One Cd lies on a 4-fold site of Ga, with 4 N at 2.15 to 2.19 Å. Those two atoms are 3.18 Å apart. Its largest moments, in μB, are 0.61 on N and 0.11 on N.", "energy_eV": {"HSE06": -8940.006}, "of_which_Kumagai_Oba_correction_eV": 0.004, "nearest_atoms": ["Cd -0.79 0.46 -1.30", "Cd 0.79 -0.46 1.30", "N 0.97 -0.56 -1.98", "N 2.53 0.60 0.60", "N 0.74 -2.49 0.60", "N -2.61 -0.53 -1.96", "N -0.84 2.52 -1.95", "N 0.72 -0.42 3.47", "N -1.07 0.61 0.87"]}, {"method": "HSE06", "charge": -2, "stable_for_fermi_levels_eV": [1.33, 3.2], "net_spin_μB": 0, "structure": "One Cd lies on a 4-fold site of Ga, with 4 N at 2.14 to 2.19 Å. One Cd lies on a 4-fold site of Ga, with 4 N at 2.14 to 2.20 Å. Those two atoms are 3.19 Å apart.", "energy_eV": {"HSE06": -8938.677}, "of_which_Kumagai_Oba_correction_eV": 0.34, "nearest_atoms": ["Cd -0.80 0.46 -1.30", "Cd 0.80 -0.46 1.30", "N -1.00 0.57 0.83", "N 2.57 0.58 0.58", "N 0.78 -2.52 0.57", "N 0.99 -0.57 -2.00", "N -0.81 2.53 -2.02", "N -2.60 -0.56 -2.02", "N 0.78 -0.45 3.50"]}], "search": {"charges_tried": [-4, -3, -2, -1, 0, 1, 2, 3, 4, 5, 6], "r2SCAN_relaxations_in_the_small_cell": 444, "r2SCAN_relaxations_in_the_main_cell": 30, "HSE06_relaxations": 29}, "host_crystal": {"lattice": "relaxed in r²SCAN", "primitive_cell_Å": ["3.1830 0.0000 0.0000", "-1.5915 2.7566 0.0000", "0.0000 0.0000 5.1833"], "atoms_Å": ["Ga 0.0000 1.8377 0.0001", "Ga 1.5915 0.9189 2.5917", "N 0.0000 1.8377 1.9530", "N 1.5915 0.9189 4.5447"], "static_permittivity_in_r2SCAN_xx_yy_zz": [9.6, 9.6, 10.6], "supercells": {"small": {"atoms": 72, "nearest_image_Å": 9.9}, "main": {"atoms": 156, "nearest_image_Å": 12.6, "matrix": [[3, -1, 1], [-2, -3, 2], [1, -2, -2]], "k_point": [0.23, 0.27, 0.25]}, "large": {"atoms": 312, "nearest_image_Å": 16.4}}}, "notes_on_the_results": {"notes_with_values_in_HSE06_unless_they_name_another_method": ["Cd_Ga–Cd_Ga(+1) has another spin within 0.1 eV, so its spin is undecided."]}, "run_times": ["search of many r²SCAN relaxations, four at a time, in the small cell, 13 runs (72 atoms): 443 to 1,340 s each on 16 vCPUs (AMD EPYC, Intel Xeon).", "r²SCAN relaxation, in the main cell, 35 runs: 49 to 231 s each on 8 vCPUs (AMD EPYC).", "HSE06 band edges, in the primitive cell (4 atoms): 11 s on 32 vCPUs (AMD EPYC).", "r²SCAN band edges, in the primitive cell, 2 runs (4 atoms): 6 to 9 s each on 32 vCPUs (AMD EPYC).", "HSE06 relaxation, in the main cell, 30 runs: 6 to 987 s each on one H100.", "r²SCAN relaxation, in the large cell: 58 s on 32 vCPUs (AMD EPYC).", "r²SCAN relaxation, in the large cell, 4 runs: 6 to 10 s each on one H100."]}